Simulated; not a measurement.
{"formula": "CuMnIn2Se4", "space_group": "I-42m", "property": "band gap", "method": {"name": "HSE06, without phonons or spin–orbit coupling", "program": "dft", "known_error": "In our tests HSE06 left no gap in two magnets that are measured to have one of about 1 eV or more."}, "notes": ["The calculation keeps the crystal's symmetry, so it could miss a gap that needs orbitals or charges to order, or atoms to pair.", "The remaining notes are on the crystal's structure and ground state.", "Without a U, r²SCAN+rVV10 can turn an insulating sulfide or selenide with moments into a metal, as r²SCAN did GaV₄S₈ in our tests, though most such metals had no gap in HSE06 either.", "r²SCAN+rVV10 can give a metal moments that are too large, or that the real one lacks, and can choose the wrong order."], "values": {"band_gap_eV": 0.0}, "structure": {"cell": {"a": 5.998, "c": 11.625}, "sites": [["Cu", "2a", 0, 0, 0], ["Mn", "2b", 0, 0, 0.5], ["In", "4d", 0, 0.5, 0.25], ["Se", "8i", 0.2433, 0.2433, 0.1102]], "relaxed_in": "r²SCAN+rVV10", "starting_structure": "a calculated one from the Alexandria database"}, "ground_state": {"method": "r²SCAN+rVV10", "program": "dft", "energy_above_hull_meV_per_atom": 120, "band_gap_eV": 0.0, "magnetic_order": "ferromagnetic"}, "notes_on_the_results": {"notes": ["Neither spin has a gap at the Fermi level in HSE06."]}, "run_times": {"this_property": ["HSE06 single point with band energies, 2 runs (8 atoms, 75 k-points, bands at 5 k-points, spin-polarised): 43 to 51 s each on 16 vCPUs (AMD EPYC).", "PBEsol+U single point, 2 runs (8 atoms, 16 k-points, spin-polarised): 7 s each on 4 vCPUs (AMD EPYC).", "PBEsol+U search for the lowest filling of the orbitals (8 atoms, 16 k-points, spin-polarised, light settings): 6 s on 4 vCPUs (AMD EPYC).", "Together these used 26 vCPU-minutes."]}}